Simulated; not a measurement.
{"formula": "Sn2Te3", "space_group": "Pnma", "property": "surface energy and work function", "of": {"face": "(1 0 2)", "termination": "Sn, with Te at 0.16 Å beneath it as cut"}, "method": {"name": "r²SCAN+rVV10 on a slab", "program": "dft", "known_error": "In our r²SCAN tests, work functions were 0.2 eV too low on average and up to 0.7 (37 faces of 16 crystals), and five elements' mean surface energies within 21% of measurement; compounds' are untested."}, "notes": ["The surface stress is rough: in our test on one face of a metal, it went from 0.8 to 1.9 N/m with the mesh and the thickness.", "The cut breaks 1.8 Sn–Te (3.03 Å) and 1.8 Te–Te (3.03 Å) bonds per nm², besides 5.5 Sn–Te (3.43 to 3.70 Å) contacts, for the two new faces together.", "The slab is bare and stoichiometric. A learned potential (PET-OMat) chose its cut and starting positions, from which r²SCAN+rVV10 relaxed it, with its middle held. A reconstruction may have been missed, and no other thickness was tried.", "The values leave out spin–orbit coupling."], "caution": "Some of these results are doubtful; see the notes after them.", "structure": {"cell": {"a": 9.668, "b": 4.292, "c": 16.143}, "sites": [["Sn", "4c", 0.0138, 0.25, 0.2051], ["Sn", "4c", 0.3013, 0.25, 0.9322], ["Te", "4c", 0.0024, 0.25, 0.3926], ["Te", "4c", 0.1919, 0.25, 0.7658], ["Te", "4c", 0.3897, 0.25, 0.5045]], "relaxed_in": "r²SCAN+rVV10", "starting_structure": "a guess, made by putting other elements into another crystal's structure, and relaxing or resizing it with learned potentials", "slab": {"atoms": 40, "thickness_A": 12.4, "surface_cell": {"a": 4.29, "b": 25.19, "gamma": 90.0}}}, "values": {"surface_energy_J_per_m2": 0.26, "work_function_eV": 4.92, "tensile_surface_stress_averaged_over_directions_N_per_m": 0.6, "outer_atoms_move_out_from_slab_middle_A": {"Sn": -0.4}}, "ground_state": {"method": "r²SCAN+rVV10", "program": "dft", "energy_above_hull_meV_per_atom": 42, "magnetic_order": "none"}, "notes_on_the_results": {"notes": ["The atoms of so soft a crystal can stay where the learned potential left them, with forces under the limit, so the outer atoms' moves are unsure.", "Another cut of this face gives 0.27 J/m², as the mean of its two sides.", "The remaining notes are on the crystal's structure and ground state.", "Another structure of this formula, one from Alexandria in space group R-3m, lies 42 meV per atom below the crystal."]}, "run_times": {"this_property": ["The learned potential PET-OMat, first guess at the structure, which DFT may not use (20 atoms): 13 s on 4 vCPUs (AMD EPYC).", "The learned potential PET-OMat, screening and relaxations of candidate slabs, 3 runs (at most 112 atoms): from 31 s (1 face) to 4.0 min (14 faces) on 16 vCPUs (Intel Xeon), summing to 5.5 min.", "r²SCAN+rVV10 relaxation in a fixed cell, 4 runs (cell with vacuum): from 77 s (20 atoms, 36 k-points, 10 steps) to 3.1 min (40 atoms, 18 k-points, 7 steps) on 16 vCPUs (AMD EPYC), summing to 8.2 min.", "r²SCAN+rVV10 single point, 7 runs: from 44 s (20 atoms, 78 k-points, cell with vacuum) to 1.8 min (40 atoms, 39 k-points, cell with vacuum) on 16 vCPUs (AMD EPYC), summing to 7.8 min.", "Together these used 5.7 vCPU-hours.", "These runs were for 4 cuts of its faces together."]}}